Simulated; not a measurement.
{"formula": "Ga2BiAs", "space_group": "P-4m2", "property": "orbital make-up of the electronic states", "method": {"name": "r²SCAN+rVV10, with Löwdin's projections of the states", "program": "our DFT code", "known_error": "In our tests on 61 crystals, our DFT code and VASP agreed within 0.05 eV on a centre and 1 point on a share nine times in ten, but another choice of orbitals often changes a share by 10 to 60% of itself, and typically moves a centre by 0.1 eV, or by 0.3 for an early metal's d and 0.7 for a metal's p."}, "notes": ["Our DFT code projects the states on free atoms' orbitals, made orthogonal by Löwdin's method, and our own script averages over energy, so counts and shares are approximate.", "A shell's centre is the mean energy of the middle 80% of its filled states, over all its element's atoms, and its marks are the means around their 10% and 90% points. Its count includes its share of the bonds, so a formally empty shell has one too.", "Energies are from the Fermi level, and states are counted down to −17 eV. A shell may have gaps between its marks, so its centre is a mean and needn't be a level. Weight in a distant band can pull a mark far out, and the centre too.", "Densities of states are of both spins, and are converged to about 5%, except beside narrow peaks and in dips. Those at the Fermi level are averaged over about 0.1 eV, so beside a steep edge they take in its tail.", "The rest of the states lies in shells that aren't named, such as most elements' outer s, or in no orbital, as between the atoms.", "These states are calculated without spin–orbit coupling, which would split Bi 6p."], "caution": "The crystal's structure or ground state is in some doubt; see the notes after the results.", "values": {"filled_shells": {"Ga 4s": {"electrons_per_atom": 1.1, "centre_eV": -7.04, "lower_mark_eV": -12.1, "upper_mark_eV": -3.9}, "Ga 4p": {"electrons_per_atom": 1.9, "centre_eV": null, "lower_mark_eV": null, "upper_mark_eV": -1.3}, "Bi 6s": {"electrons_per_atom": 1.5, "centre_eV": -11.27, "lower_mark_eV": -12.5, "upper_mark_eV": -7.2}, "Bi 6p": {"electrons_per_atom": 3.3, "centre_eV": -2.94, "lower_mark_eV": -6.7, "upper_mark_eV": -0.9}, "As 4s": {"electrons_per_atom": 1.5, "centre_eV": -11.56, "lower_mark_eV": -12.9, "upper_mark_eV": -7.3}, "As 4p": {"electrons_per_atom": 3.6, "centre_eV": -3.68, "lower_mark_eV": -6.9, "upper_mark_eV": -1.6}}, "states_at_the_fermi_level_per_eV_per_atom": 0.007, "mean_states_per_eV_per_atom_in_ranges_from_the_fermi_level": {"−1.5 to 0 eV": 0.26, "−0.3 to 0 eV": 0.036, "0 to 0.3 eV": 0.007, "0 to 1.5 eV": 0.18}, "shares_at_the_fermi_level_percent": {"Bi 6p": 54, "As 4p": 23, "Ga 4p": 19, "Ga 4s": 1, "As 4s": 1, "the rest": 2}, "states_at_the_fermi_level_per_eV_per_atom_of_its_element": {"Ga 4s": 0.0, "Ga 4p": 0.003, "Bi 6s": 0.0, "Bi 6p": 0.016, "As 4s": 0.0, "As 4p": 0.007}}, "structure": {"cell": {"a": 4.217, "c": 6.018}, "sites": [["Ga", "2g", 0, 0.5, 0.2746], ["Bi", "1a", 0, 0, 0], ["As", "1c", 0.5, 0.5, 0.5]], "relaxed_in": "r²SCAN+rVV10", "starting_structure": "a calculated one from the Materials Project"}, "ground_state": {"method": "r²SCAN+rVV10", "program": "our DFT code", "energy_above_hull_meV_per_atom": 68, "magnetic_order": "none"}, "notes_on_the_results": {"notes": ["Part of Ga 4p lies far down, among the s bands, which pull its lower mark down to −11.7 eV, and can pull its centre too, which comes out at −4.39 eV, so neither is given as a value.", "Within 1.5 eV of the Fermi level the density of states, per eV and atom and averaged over about 0.1 eV, is highest (0.51) at the upper end of that range. Within 1.5 eV of the Fermi level it is lowest (0.003) at +0.05 eV.", "The remaining notes are on the crystal's structure and ground state.", "Learned potentials relaxed some other structures of this formula and put them higher, and DFT didn't calculate them, so one may still be lower.", "The ground state's bands, in r²SCAN+rVV10, touch or overlap only slightly, and that functional can close a real gap."]}, "run_times": {"this_property": ["Our DFT code, r²SCAN+rVV10 single point with density of states (4 atoms, 486 k-points, 2,816-point k-mesh for the density of states): 46 s on 4 vCPUs (AMD EPYC)."]}}